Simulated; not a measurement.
{"formula": "LiLaCl4", "space_group": "I4_1/a", "property": "spin–orbit splittings at the band edges", "method": {"name": "r²SCAN with spin–orbit coupling", "program": "dft", "known_error": "In our tests on 11 semiconductors with no atom heavier than tellurium, r²SCAN's split-off energies were typically 5% under the measured ones (in Carrier and Wei, arXiv:cond-mat/0403409), while its gaps are usually too narrow, and its spin splittings have had only one test against measurement (Sakano et al., arXiv:1205.3005)."}, "notes": ["The bands, and so the gap, were made self-consistent with spin–orbit coupling, with no atom moved.", "The crystal has an inversion, which with time reversal keeps every level twofold, so no band's spins are split.", "Coordinates of k are in the reciprocal axes of the conventional cell.", "The remaining notes are on the crystal's structure and ground state.", "The gap of a halide in r²SCAN+rVV10 is typically 25 to 35% too narrow, by our tests."], "caution": "Some of these results are doubtful; see the notes after them.", "values": {"r²SCAN_gap_without_the_coupling_eV": 4.62, "r²SCAN_gap_with_the_coupling_eV": 4.52, "valence_top_at": "Γ", "conduction_bottom_at": "near k = (0.17, 0.33, 0)", "valence_spin_splitting_meV": 0, "valence_spin_splitting_coefficient_α_eV_Å": 0, "conduction_spin_splitting_meV": 0, "conduction_spin_splitting_coefficient_α_eV_Å": 0}, "structure": {"origin_choice": 2, "cell": {"a": 6.552, "c": 13.622}, "sites": [["Li", "4a", 0, 0.25, 0.125], ["La", "4b", 0, 0.25, 0.625], ["Cl", "16f", 0.1658, 0.0231, 0.7931]], "relaxed_in": "r²SCAN+rVV10", "starting_structure": "a calculated one, made by putting other elements into a structure from the Materials Project or the Crystallography Open Database and relaxing it with the learned potential PET-OMat"}, "ground_state": {"method": "r²SCAN+rVV10", "program": "dft", "energy_above_hull_meV_per_atom": 23, "magnetic_order": "none"}, "notes_on_the_results": {"notes": ["Without the coupling, the valence edge at Γ has three levels within 81 meV. With it, the second pair of levels there lies 82 meV lower than the first, and the third 153 meV lower. The closest fit to one threefold level has a split-off energy of 94 meV. That doesn't count as a value, since without the coupling another level lies only 112 meV beyond them, and may be among those pairs.", "Without the coupling, the conduction edge isn't a threefold level that lies clear of the other bands, so it gets no split-off energy."]}, "run_times": {"this_property": ["r²SCAN single point, 2 runs (12 atoms): 6 s (32 k-points) and 9 s (128 k-points) on 4 vCPUs (Intel Xeon).", "r²SCAN single point with band energies, 2 runs (12 atoms, 32 k-points): 12 s (bands at 26 k-points) and 15 s (bands at 49 k-points) on 4 vCPUs (Intel Xeon).", "r²SCAN+SOC single point with band energies (12 atoms, 32 k-points, with a search for the band edges over many further k-points): 8 s on 16 vCPUs (Intel Xeon).", "Together these used 4.9 vCPU-minutes."]}}